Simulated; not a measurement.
{"formula": "Sc2Hf6Zr", "space_group": "C2/m", "property": "plasma frequency and Fermi velocity", "method": {"name": "r²SCAN", "program": "The DFT code and BoltzTraP2 26.3.1", "known_error": "In our tests on 28 metals, its plasma frequencies missed the measured ones by 13% in the median and were mostly too high, most of all in the magnets Fe and FeSn, at 1.7 and 2.6 times the measured."}, "notes": ["BoltzTraP2 interpolated the bands from 6080 irreducible k-points. The sums over the Fermi surface are at 300 K, without spin–orbit coupling. The plasma frequency is Drude's, unscreened. All electrons are taken to have one mean free path λ, which isn't calculated. Correlations that make electrons heavier are left out."], "structure": {"cell": {"a": 15.4, "b": 3.207, "c": 10.666, "beta": 128.52}, "sites": [["Sc", "4i", 0.2941, 0, 0.921], ["Hf", "4i", 0.033, 0, 0.7358], ["Hf", "4i", 0.3301, 0, 0.6614], ["Hf", "4i", 0.3715, 0, 0.4108], ["Zr", "2a", 0, 0, 0]], "relaxed_in": "r²SCAN", "starting_structure": "a calculated one from the Alexandria database"}, "values": {"plasma_frequency_eV": 2.9, "rms_fermi_velocity_1e5_m_per_s": 3.04, "resistivity_times_mean_free_path_1e-16_ohm_m2": 18.8, "lowest_plasma_frequency_eV": 2.56, "highest_plasma_frequency_eV": 3.41, "resistivity_times_mean_free_path_along_best_axis_1e-16_ohm_m2": 14.1, "resistivity_times_mean_free_path_along_worst_axis_1e-16_ohm_m2": 24.4}, "ground_state": {"method": "r²SCAN", "program": "dft", "energy_above_hull_meV_per_atom": 40, "magnetic_order": "none"}, "notes_on_the_results": {"notes": ["The plasma frequency is 3.41 eV along b, 2.66 at 2° from [10−1] and 2.56 at 23° from the normal to the ab plane, with a root mean square of 2.90. On their own k-mesh, these sums have 0.80 states per eV and atom at the Fermi level.", "The resistivity times λ is 14.1 × 10⁻¹⁶ Ω m² along b, 20.9 at 4° from a and 24.4 at 4° from the normal to the ab plane, with a harmonic mean of 18.8."]}, "run_times": {"this_property": ["r²SCAN single point with band energies, 13 runs (9 atoms, 240 k-points): from 25 s (bands at 104 k-points) to 95 s (bands at 1,520 k-points) on 16 vCPUs (Intel Xeon), summing to 12 min.", "BoltzTraP2, band interpolation and Boltzmann transport, 4 runs (9 atoms, 10 bands): from 5 s (104 irreducible k-points) to 29 s (2,008 irreducible k-points) on 4 vCPUs (AMD EPYC), summing to 47 s.", "BoltzTraP2, band interpolation and Boltzmann transport (9 atoms, 10 bands, 6,080 irreducible k-points): 99 s on 32 vCPUs (Intel Xeon).", "Together these used 4.2 vCPU-hours."]}}